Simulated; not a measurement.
{"formula": "Ba2MgBiAs", "space_group": "Cmc2_1", "property": "electric field gradients and quadrupole couplings", "method": {"name": "r²SCAN+rVV10", "program": "dft", "known_error": "In our tests on 74 crystals, 83 quadrupole couplings of various elements lay typically 10% from the measured ones, and within 25% four times in five, though small ones can be far off."}, "notes": ["The gradients are for atoms at rest. Vzz is the tensor's principal value of largest size. A coupling is the size of eQVzz/h, for the isotope's tabulated quadrupole moment Q (Stone, IAEA, INDC(NDS)-0833, 2021, and for Bi arXiv:2503.19488). A site's number counts its element's sites in the structure's order. The gradients are calculated with harder PAW data than usual, which can change the gradients at elements other than Bi by about a tenth.", "Spin–orbit coupling is left out, which can move the gradients at and beside Bi. In our tests it moved some heavy elements' by next to nothing, and Bi's in Bi₂Se₃ by over half.", "The remaining notes are on the crystal's structure and ground state.", "The ground state's two gaps alone don't show whether spin–orbit coupling has inverted the bands.", "Without spin–orbit coupling, the gap in r²SCAN+rVV10 of a compound of Pb, Bi or Po can be far wider than the real one, as it is in PbTe and Bi₂Te₃.", "With spin–orbit coupling a gap in r²SCAN+rVV10 is usually too narrow, unless the bands are inverted, so it needn't be nearer the real one than the gap without."], "caution": "Some of these results are doubtful; see the notes after them.", "values": {"sites": {"Ba1": {"Vzz_1e21_V_per_m2": -6.42, "asymmetry": 0.93, "isotope": "137Ba", "quadrupole_coupling_size_MHz": 36.6, "highest_NQR_line_MHz": 20.8}, "Ba2": {"Vzz_1e21_V_per_m2": 8.45, "asymmetry": 0.69, "isotope": "137Ba", "quadrupole_coupling_size_MHz": 48.2, "highest_NQR_line_MHz": 26.0}, "Mg": {"Vzz_1e21_V_per_m2": -1.14, "asymmetry": 0.42, "isotope": "25Mg", "quadrupole_coupling_size_MHz": 5.5, "highest_NQR_line_MHz": 1.6}, "Bi": {"Vzz_1e21_V_per_m2": -37.6, "asymmetry": 0.56, "Vzz_axis": "along a", "isotope": "209Bi", "quadrupole_coupling_size_MHz": 383, "highest_NQR_line_MHz": 62.2}, "As": {"Vzz_1e21_V_per_m2": -7.61, "asymmetry": 0.69, "isotope": "75As", "quadrupole_coupling_size_MHz": 57.3, "highest_NQR_line_MHz": 30.8}}}, "structure": {"cell": {"a": 4.736, "b": 17.723, "c": 8.577}, "sites": [["Ba", "4a", 0, 0.041, 0], ["Ba", "4a", 0, 0.2171, 0.3622], ["Mg", "4a", 0, 0.404, 0.153], ["Bi", "4a", 0, 0.4322, 0.7996], ["As", "4a", 0, 0.1644, 0.726]], "relaxed_in": "r²SCAN+rVV10", "starting_structure": "a calculated one from the Open Quantum Materials Database"}, "ground_state": {"method": "r²SCAN+rVV10", "program": "dft", "energy_above_hull_meV_per_atom": 23, "magnetic_order": "none"}, "notes_on_the_results": {"notes": ["By Löwdin's projections, Bi's p orbital along the axis of Vzz holds 1.39 electrons, and the two across it 1.36 each on average. These counts move charge from anions to cations, so they compare only between sites with like neighbours, and to about 0.03 electron. In our tests an imbalance of under 0.2 electron followed the gradient poorly.", "Where the asymmetry is near 1, Vzz's sign and axis say little."]}, "run_times": {"this_property": ["r²SCAN+rVV10 single point with electric field gradients (10 atoms, 144 k-points, 800 eV cutoff): 1.9 min on 4 vCPUs (AMD EPYC).", "r²SCAN+rVV10 single point (10 atoms, 144 k-points): 59 s on 4 vCPUs (AMD EPYC).", "Together these used 12 vCPU-minutes."]}}